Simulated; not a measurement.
{"formula": "PH2F3", "space_group": "Cmc2_1", "property": "electric field gradients and quadrupole couplings", "method": {"name": "r²SCAN+rVV10", "program": "dft", "known_error": "In our tests on 74 crystals, 83 quadrupole couplings of various elements lay typically 10% from the measured ones, and within 25% four times in five, though small ones can be far off."}, "notes": ["The gradients are for atoms at rest. Vzz is the tensor's principal value of largest size. A coupling is the size of eQVzz/h, for the isotope's tabulated quadrupole moment Q (Stone, IAEA, INDC(NDS)-0833, 2021). A site's number counts its element's sites in the structure's order.", "Our tests had no ²H.", "The remaining notes are on the crystal's structure and ground state.", "In a crystal of molecules, the gap in r²SCAN+rVV10 was typically 35 to 45% narrower than by G₀W₀ in our tests."], "values": {"sites": {"P": {"Vzz_1e21_V_per_m2": -13.6, "asymmetry": 0.14}, "H": {"Vzz_1e21_V_per_m2": 1.77, "asymmetry": 0.03, "Vzz_axis": "towards a neighbouring P", "isotope": "2H", "quadrupole_coupling_size_MHz": 0.122, "highest_NQR_line_MHz": 0.092}, "F1": {"Vzz_1e21_V_per_m2": 15.5, "asymmetry": 0.15}, "F2": {"Vzz_1e21_V_per_m2": 15.6, "asymmetry": 0.1}, "F3": {"Vzz_1e21_V_per_m2": 18.9, "asymmetry": 0.34}}}, "structure": {"cell": {"a": 5.424, "b": 8.013, "c": 5.979}, "sites": [["P", "4a", 0, 0.1831, 0], ["H", "8b", 0.2282, 0.1078, 0.022], ["F", "4a", 0, 0.1381, 0.7305], ["F", "4a", 0, 0.2283, 0.2677], ["F", "4a", 0, 0.3731, 0.9409]], "relaxed_in": "r²SCAN+rVV10", "starting_structure": "a calculated one from the Materials Project"}, "ground_state": {"method": "r²SCAN+rVV10", "program": "dft", "energy_above_hull_meV_per_atom": 62, "magnetic_order": "none"}, "notes_on_the_results": {"notes": ["Among the atoms of H, Vzz lies along 4 different directions.", "The remaining notes are on the crystal's structure and ground state.", "The crystal lies 62 meV per atom above another structure of this formula, one built by analogy with a form of AsCl₂F₃, in space group P4/n, made of separate PF₆ and PH₄ groups."]}, "run_times": {"this_property": ["r²SCAN+rVV10 single point with electric field gradients (12 atoms, 320 k-points): 12 s on 4 vCPUs (AMD EPYC)."]}}